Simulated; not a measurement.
{"fragment": "Mo(HCl)(NH)Cl4", "formula": "MoH2NCl5", "face": "β-Mo₂N(001)", "about": "Part of a network of reactions for the thermal atomic layer deposition of Mo2N on itself. The slab was cut from the crystal at rev-vdW-DF2's lattice (a = 4.244, c = 7.987 Å), and is 10.3 Å thick, with its lowest 67% of atoms held and Mo and N outermost. In rev-vdW-DF2 it had the lowest surface energy of 12 endings with the film's own formula, of 8 low-index faces that aren't polar, each in its smallest cell. In rev-vdW-DF2's tests of this slab with Cl, CO and an adatom, a finer k-mesh than the energies' moved an energy of adsorption by up to 0.03 eV (1.3%), a wider cell (where the site was the same) by 0.01 eV (0.4%), and more held layers by 0.01 eV (0.6%), where the percentages are of those energies' mean size. In rev-vdW-DF2 3.5% of the bulk crystal's phonon modes are imaginary, down to 125i cm⁻¹, so it may distort, though this slab didn't. By that functional's static energies this ending would take up more N wherever the film is stable, so a lone fragment here binds to a face that would probably be partly covered. Vibrations are taken on a rigid slab, so by the reduced mass the stretch of a bond to one of its N, other than H's, can be a quarter or more too low. The film is taken to be this form of the crystal, though it may grow in another, or be amorphous.", "method": "Plane-wave PAW DFT. rev-vdW-DF2 made the structures and vibrations, from starts that learned potentials proposed, and r²SCAN+rVV10, optB88-vdW and RPBE are single points on those structures. optB88-vdW is close kin to rev-vdW-DF2, so their agreement shows little, and RPBE has no dispersion, so it binds large fragments too weakly. A star marks what is adsorbed. Each fragment is alone in its cell on a clean face, where a film that grows is crowded and rough. Energies are electronic, with no zero-point energy unless they say so. The slab is Mo72N36, with its lowest 72 atoms held, in a cell of 1.08 nm² by 30 Å, with a dipole correction. Its k-mesh is 2×2 shifted for structures and 3×3 shifted for energies, which are extrapolated from a Gaussian smearing of 0.2 eV. Each energy had a search for lower electronic states. rev-vdW-DF2's also tested for a magnet, and the other methods have spin only where it found one. Free molecules and solids were relaxed in rev-vdW-DF2 too, in cells and meshes of their own, and each method has one cutoff for them and the slab. Atoms count as bonded within 1.22 times the sum of their covalent radii plus 0.1 Å, and hollows of different stacking aren't told apart. Wavenumbers are with the slab held still, so by the reduced mass the stretch of a bond to one of its atoms is too low, by up to about half where that atom is much the lighter.", "search": "The learned potential PET-MAD relaxed 112 starts, which were made by docking it at random sites. It then tried 96 changes to the lowest. Another learned potential relaxed 144 more starts. DFT relaxed 5 of the proposed structures.", "known_errors": ["Against 9 binding energies of H, O and small molecules on Ru, Rh and Ir, derived from measurements, the mean absolute error was 0.33 eV (29% of the mean size) in rev-vdW-DF2, 0.49 (43%) in r²SCAN+rVV10, 0.33 (29%) in optB88-vdW and 0.29 (25%) in RPBE. In rev-vdW-DF2, all of them were too strong. RPBE's error is mostly that of NH₃ and two alkanes, which it binds too weakly or not at all. In rev-vdW-DF2, 7 differences between them of over 0.2 eV (0.61 on average) were 25% off, and 100% had the right sign. So rev-vdW-DF2 missed our pass mark (0.2 eV and 25%, with differences under 50% off and 85% right in sign). Trends between faces are barely tested. No measured case had a halogen, a precursor or a large ligand, or was on Mo or a compound.", "In all 26 whole reactions that were checked against tabulated enthalpies (of metal halides, carbonyls and RuO₄), all four methods put the way from the gaseous precursor to the film too far uphill, by a mean 1.6 to 1.9 eV a molecule (47% to 57% of the mean size). Their spread doesn't show this error, and how it's shared among the steps is unknown.", "A random 75 early fragments were searched again, about three times as hard and from another seed. In rev-vdW-DF2 that found a state over 0.1 eV lower (3% of a mean formation energy) in 6 of them, by at most 0.8 eV. The larger ones among them had had about 50 to 65 starts on PET-MAD, where later ones have 112."], "first_starts_that_became_something_else_on_PET-MAD": {"Mo(NH)Cl3* + 2 Cl* + H*": 20, "Mo(NH)Cl2* + HCl* + 2 Cl*": 15, "Mo(NH)Cl3* + HCl* + Cl*": 11, "Mo(NH)Cl4* + Cl* + H*": 10, "others": 48}, "formation_energy_eV": {"reaction": "Mo(solid) + 5 HCl(g) + NH3(g) → Mo(HCl)(NH)Cl4* + 3 H2(g)", "rev-vdW-DF2": -5.52, "r²SCAN+rVV10": -6.5, "optB88-vdW": -6.02, "RPBE": -3.05, "range": "3.45 eV, 65% of their mean size (0.98 eV without RPBE)", "signs": "agree"}, "in_rev-vdW-DF2": {"bonded": "Mo to 1 Mo; Cl to 1 Mo (×3); N to 2 Mo", "bonds_to_the_slab_Å": {"Mo1–Mo(s)": [2.67], "Cl4–Mo(s)": [2.43], "Cl5–Mo(s)": [2.51], "Cl6–Mo(s)": [2.56], "N8–Mo(s)": [2.06, 2.17]}, "own_bonds_Å": {"Mo1–Cl2": 2.7, "Cl2–H3": 1.4, "Mo1–Cl4": 2.54, "Mo1–Cl5": 2.49, "Mo1–Cl6": 2.6, "Mo1–Cl7": 2.48, "Mo1–N8": 2.02, "N8–H9": 1.04}, "bader_charge_e": -1.65, "bader_charges_e": {"Mo1": 1.46, "Cl2": -0.4, "H3": 0.37, "Cl4": -0.57, "Cl5": -0.57, "Cl6": -0.59, "Cl7": -0.51, "N8": -1.18, "H9": 0.34}, "work_function_eV": {"clean": 4.15, "with_it": 5.1}, "d_band_centre_of_the_bonded_atoms_when_clean_eV": -0.33, "moment_of_the_cell_μB": 1.3, "largest_move_of_a_slab_atom_Å": 0.29, "wavenumbers_cm-1": "39 47 57 66 101 108 111 118 126 151 162 196 212 218 226 232 284 302 312 452 572 637 671 735 956 1651 3163", "poses_and_their_eV_above_it_on_the_structures_mesh": [["Mo to 1 Mo; Cl to 1 Mo (×3); N to 2 Mo", 0.0], ["Mo to 3 Mo and 1 N; Cl to 1 Mo (×3); N to 2 Mo", 0.35]], "structure_Å": "Mo1 0.00 0.00 2.41; Cl2 1.05 0.23 4.89; H3 -0.35 0.15 4.98; Cl4 2.51 0.18 2.14; Cl5 -0.04 2.49 2.25; Cl6 0.25 -2.58 2.30; Cl7 -1.86 -0.01 4.04; N8 -1.58 -0.50 1.26; H9 -1.75 -1.47 1.57; Mo(s) -0.07 -0.10 -0.26; Mo(s) 3.00 0.05 -0.24; Mo(s) 0.06 2.99 -0.20; Mo(s) -0.01 -3.06 -0.21; Mo(s) -2.94 -0.10 -0.24"}, "doubts": ["Some of these results are doubtful; see the notes after them."], "notes_on_the_results": {"doubts": ["It has a moment in r²SCAN+rVV10 that differs from rev-vdW-DF2's by over 2 μB, so that energy may include the slab's own magnetism."]}, "run_times": ["a search for a fragment's poses with the learned potential PET-MAD (117 atoms): 1,297 s on 16 vCPUs (AMD EPYC).", "relaxations with a learned potential, and not DFT (117 atoms): 17 s on one shared H100.", "rev-vdW-DF2 relaxation of a slab, 6 runs (108 to 117 atoms): 56 to 495 s each on 16 vCPUs (AMD EPYC, Intel Xeon).", "rev-vdW-DF2 single point on a slab, with a search for lower electronic states, 2 runs (108 atoms): 44 to 733 s each on 16 vCPUs (AMD EPYC, Intel Xeon).", "r²SCAN+rVV10 single point on a slab, with a search for lower electronic states (108 atoms): 206 s on 16 vCPUs (AMD EPYC).", "optB88-vdW single point on a slab, with a search for lower electronic states (108 atoms): 107 s on 16 vCPUs (Intel Xeon).", "RPBE single point on a slab, with a search for lower electronic states (108 atoms): 61 s on 16 vCPUs (AMD EPYC).", "rev-vdW-DF2 single point on a slab, with a search for lower electronic states (117 atoms): 422 s on 32 vCPUs (Intel Xeon).", "rev-vdW-DF2 force constants of an adsorbate by finite differences in the DFT code, 2 runs (117 atoms): 1,259 to 1,315 s each on 16 vCPUs (AMD EPYC, Intel Xeon).", "r²SCAN+rVV10 single point on a slab, with a search for lower electronic states (117 atoms): 1,622 s on 32 vCPUs (Intel Xeon).", "optB88-vdW single point on a slab, with a search for lower electronic states (117 atoms): 507 s on 32 vCPUs (Intel Xeon).", "RPBE single point on a slab, with a search for lower electronic states (117 atoms): 235 s on 32 vCPUs (AMD EPYC)."]}